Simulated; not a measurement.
{"fragment": "CH3Cl", "formula": "CH3Cl", "face": "CsCl-type RuSi(110)", "about": "Part of a network of reactions for the thermal atomic layer deposition of RuSi on itself. The slab was cut from the crystal at rev-vdW-DF2's lattice (a = 2.931 Å), and is 6.3 Å thick, with its lowest 50% of atoms held and Ru and Si outermost. In rev-vdW-DF2 it had the lowest surface energy of 8 endings of 5 low-index faces that aren't polar, each in its smallest cell, at chemical potentials midway between those of the film's equilibria with its two neighbouring solids. In rev-vdW-DF2's tests of this slab with Cl, CO and an adatom, a finer k-mesh than the energies' moved an energy of adsorption by up to 0.03 eV (1.5%), a wider cell (where the site was the same) by 0.02 eV (1.1%), and more held layers by 0.04 eV (2.2%), where the percentages are of those energies' mean size. The film is taken to be this form of the crystal, though it may grow in another, or be amorphous.", "method": "Plane-wave PAW DFT. rev-vdW-DF2 made the structures and vibrations, from starts that learned potentials proposed, and r²SCAN+rVV10, optB88-vdW and RPBE are single points on those structures. optB88-vdW is close kin to rev-vdW-DF2, so their agreement shows little, and RPBE has no dispersion, so it binds large fragments too weakly. A star marks what is adsorbed. Each fragment is alone in its cell on a clean face, where a film that grows is crowded and rough. Energies are electronic, with no zero-point energy unless they say so. The slab is Ru32Si32, with its lowest 32 atoms held, in a cell of 0.97 nm² by 25 Å, with a dipole correction. Its k-mesh is 2×2 shifted for structures and 3×3 for energies, which are extrapolated from a Gaussian smearing of 0.2 eV. Each energy had a search for lower electronic states. rev-vdW-DF2's also tested for a magnet, and the other methods have spin only where it found one. Free molecules and solids were relaxed in rev-vdW-DF2 too, in cells and meshes of their own, and each method has one cutoff for them and the slab. Atoms count as bonded within 1.22 times the sum of their covalent radii plus 0.1 Å, and hollows of different stacking aren't told apart. Wavenumbers are with the slab held still, so by the reduced mass the stretch of a bond to one of its atoms is too low, by up to about half where that atom is much the lighter.", "search": "The learned potential PET-MAD relaxed 40 starts, which were made by docking it at random sites. It then tried 16 changes to the lowest. Another learned potential relaxed 96 more starts. DFT relaxed 5 of the proposed structures.", "known_errors": ["Against 9 binding energies of H, O and small molecules on Ru, Rh and Ir, derived from measurements, the mean absolute error was 0.33 eV (29% of the mean size) in rev-vdW-DF2, 0.49 (43%) in r²SCAN+rVV10, 0.33 (29%) in optB88-vdW and 0.29 (25%) in RPBE. In rev-vdW-DF2, all of them were too strong. RPBE's error is mostly that of NH₃ and two alkanes, which it binds too weakly or not at all. In rev-vdW-DF2, 7 differences between them of over 0.2 eV (0.61 on average) were 25% off, and 100% had the right sign. So rev-vdW-DF2 missed our pass mark (0.2 eV and 25%, with differences under 50% off and 85% right in sign). Trends between faces are barely tested. No measured case had a halogen, a precursor or a large ligand, or was on Mo or a compound.", "A random 75 early fragments were searched again, about three times as hard and from another seed. In rev-vdW-DF2 that found a state over 0.1 eV lower (3% of a mean formation energy) in 6 of them, by at most 0.8 eV. The larger ones among them had had about 50 to 65 starts on PET-MAD, where later ones have 112."], "adsorption_energy_eV": {"reaction": "CH3Cl(g) → CH3Cl*", "rev-vdW-DF2": -0.48, "r²SCAN+rVV10": -0.58, "optB88-vdW": -0.49, "RPBE": 0.13, "range": "0.71 eV, 169% of their mean size (0.10 eV without RPBE)", "signs": "differ, but only by RPBE's"}, "formation_energy_eV": {"reaction": "CH4(g) + HCl(g) → CH3Cl* + H2(g)", "rev-vdW-DF2": 0.37, "r²SCAN+rVV10": 0.37, "optB88-vdW": 0.33, "RPBE": 1.07, "range": "0.74 eV, 138% of their mean size (0.04 eV without RPBE)", "signs": "agree"}, "desorption": {"about": "Whole, by detailed balance with an ideal gas, assuming that every collision sticks with no barrier, on 15 sites a nm². It may react sooner. The adsorbate's atoms vibrate harmonically on a rigid slab, with imaginary modes and those under 50 cm⁻¹ raised to that, which understates the entropy of what is loosely bound.", "°C": [200, 300, 400], "rev-vdW-DF2_zero_point_change_on_adsorbing_eV": 0.03, "free_energy_of_adsorption_at_10_Pa_eV": {"rev-vdW-DF2": [0.62, 0.83, 1.05], "r²SCAN+rVV10": [0.52, 0.74, 0.95], "optB88-vdW": [0.61, 0.82, 1.03]}, "log10_rate_constant_per_s": {"rev-vdW-DF2": [10.7, 11.3, 11.8], "r²SCAN+rVV10": [9.6, 10.5, 11.1], "optB88-vdW": [10.5, 11.2, 11.7], "range": [1.1, 0.8, 0.7]}, "unbound_at_this_structure_or_too_weakly_bound_for_a_rate_in": ["RPBE"]}, "in_rev-vdW-DF2": {"bonded": "Cl to 1 Ru", "bonds_to_the_slab_Å": {"Cl5–Ru(s)": [2.57]}, "own_bonds_Å": {"C1–H2": 1.1, "C1–H3": 1.09, "C1–H4": 1.09, "C1–Cl5": 1.81}, "bader_charge_e": 0.04, "bader_charges_e": {"C1": 0.1, "H2": 0.06, "H3": 0.06, "H4": 0.06, "Cl5": -0.25}, "work_function_eV": {"clean": 5.14, "with_it": 4.33}, "d_band_centre_of_the_bonded_atoms_when_clean_eV": -1.33, "largest_move_of_a_slab_atom_Å": 0.11, "wavenumbers_cm-1": "43 58 62 123 136 169 647 987 988 1311 1406 1412 2964 3069 3086", "structure_Å": "C1 0.00 0.00 3.28; H2 0.99 0.21 2.85; H3 -0.72 0.79 3.04; H4 0.05 -0.19 4.36; Cl5 -0.60 -1.53 2.53; Ru(s) -0.56 -1.37 -0.04"}, "run_times": ["a search for a fragment's poses with the learned potential PET-MAD (69 atoms): 115 s on 16 vCPUs (Intel Xeon).", "relaxations with a learned potential, and not DFT (69 atoms): 10 s on one shared H100.", "rev-vdW-DF2 relaxation of a slab, 6 runs (64 to 69 atoms): 22 to 302 s each on 16 vCPUs (AMD EPYC).", "rev-vdW-DF2 single point on a slab, with a search for lower electronic states, 3 runs (64 to 69 atoms): 13 to 200 s each on 16 vCPUs (AMD EPYC).", "r²SCAN+rVV10 single point on a slab, with a search for lower electronic states, 2 runs (64 to 69 atoms): 79 to 170 s each on 16 vCPUs (AMD EPYC).", "optB88-vdW single point on a slab, with a search for lower electronic states, 2 runs (64 to 69 atoms): 22 to 53 s each on 16 vCPUs (AMD EPYC).", "RPBE single point on a slab, with a search for lower electronic states, 2 runs (64 to 69 atoms): 19 to 33 s each on 16 vCPUs (AMD EPYC).", "rev-vdW-DF2 force constants of an adsorbate by finite differences in the DFT code (69 atoms): 533 s on 16 vCPUs (AMD EPYC)."]}